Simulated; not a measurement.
{"what": "The passage of one N₂ molecule from the gas through monolayer h-BN with a 16-atom hole (four rings, fused as in pyrene) whose 10 rim atoms each carry one H.", "series": ["Gases through monolayer h-BN with a 16-atom hole (four rings, fused as in pyrene) whose 10 rim atoms each carry one H (the gas changes)", "N₂ through openings in monolayer h-BN (the opening changes)", "N₂ through sheets with a 16-atom hole (four rings, fused as in pyrene) whose 10 rim atoms each carry one H (the sheet changes)"], "method": "Plane-wave PAW DFT in VASP 6.6.1, with Gaussian smearing of 0.01 eV, and a correction of the energy for the cell's dipole. Structures, and every value that names no other method, are from r²SCAN+rVV10 on Γ alone, at its own lattice constant. Structures, paths and vibrations are on quicker settings (450 eV, coarser grids and softer datasets), and the values under energies are single points at 500 eV. At each minimum and top the next lower total moment was tried too. So was the next higher, if the free guest and the empty sheet have that much, if moments were opposed, or if the gap for turning a spin was under 1.2 eV. Where a low-lying state had two or more unpaired electrons on separate atoms, one start with those opposed was tried as well. The values of HSE06+D3(BJ), rev-vdW-DF2, RPBE+D3(0) are single points at those structures, from r²SCAN+rVV10's lowest spin state and any of another total within 0.4 eV, and not their own minima or saddles. D3 is added by the library dftd3, with no three-body term. The periodic cell is neutral, with one guest, and the sheet free-standing, with no substrate or field. Spin is collinear, with no spin–orbit coupling. Energies are static, with no zero-point or thermal terms, except where they say so.", "search": "The learned potential PET-MAD-S 1.6 proposed the structures. It relaxed the gas from 36 random places and turns within the sheet, each at a fixed height and within 4.2 Å of the defect's middle, and from ten above it. From 1 of the lowest of those in which the gas and the sheet stayed whole, it pulled the gas out to both sides, which gave 1 whole way through. r²SCAN+rVV10 followed the lowest from end to end, by our own optimiser: each image was relaxed across the path, with a spring to its proposed place, and the saddles of any highest humps were then converged with no spring. A saddle's order was tested only in the gas's own vibrations. Minima were relaxed in r²SCAN+rVV10 with every atom free and the cell fixed. No way was tried on which the gas comes out in pieces or changes atoms with the sheet, and reactions weren't searched for, so a lower route or minimum may exist.", "lab_check": "This kind missed four of its five marks against measurements, in r²SCAN+rVV10, one of them only for want of two rates. The barriers out of bilayer silica's cage for Ar, Kr and Xe are 1% under, 11% over and 22% over those that we infer from release temperatures on Ru (Zhong et al., Adv. Funct. Mater. 29, 1806583), so their rise from Ar to Xe is 57% too steep. Ten wells on graphene are 19% deeper in all than values scaled from graphite's, and neon's twice as deep. Three wells' heights are within 4%. Of twelve measured limits on rates through perfect sheets, ten are met, and for two we have no rate. We found no measured barrier for a known vacancy, boundary or hole, so those are unchecked.", "known_errors": "The search can miss a lower path or minimum. Eight random cases were searched again, harder and from another seed: seven gave the same within 2 meV, and one a top 16% higher. In cells 1.8 times as large, three cases on graphene and h-BN had tops and wells within 7%. The other functionals are at the main one's lattice constant, so part of their spread is strain. In graphene and h-BN, RPBE gains about 0.8 eV for each Å by which the sheet's bonds lengthen in all, which can be most of a low barrier, and rev-vdW-DF2 a third of that. On the chalcogenides that turns the relaxations' noise into up to 0.01 eV, or all of helium's well. ", "definitions": "Energies count from the free, relaxed gas and the empty sheet, unless they say otherwise. The path runs from above the sheet to below it. A height is that of the gas's centre of mass over the sheet's middle plane, as that lies about the opening. A well is a minimum in which the gas is whole, and none of its atoms lies within 1.2 times their covalent radii's sum of one of the sheet's. A minimum that fails that test counts as bonded, but for a noble gas's. The energy that is simply called the well's is that of the lowest before the path's first hump, or where the faces are alike or, as here, a flat sheet buckles by under 0.3 Å, of any deeper one after its last, whose mirror image would come first. One within the opening is any between the first and last humps, and can lie outside the sheet. The contacts are the shortest, and the tightest for the atoms' covalent radii, and needn't be whole shells. An element's widening is the mean move, away from the gas and within the sheet's plane, of its atom that is nearest to the gas and any up to 0.3 Å further. A tilt is the angle of the molecule's axis from the upward normal.", "empty_sheet": {"cell": "B56N56H10", "lattice_constant_A": 2.498, "faces_are_alike": false, "widest_straight_channel_radius_to_the_nuclei_A": 2.97, "buckling_A": 0.24, "cell_moment_muB": 0, "gap_between_the_cells_levels_at_Γ_eV": {"r²SCAN+rVV10": 5.06, "HSE06+D3(BJ)": 5.79}, "about": "This is the lowest form that was found from starts near the plain cut. One whose atoms have hopped to other sites could be lower.", "largest_move_as_the_opening_relaxed_A": 0.46}, "free_gas": {"bonds_A": ["N–N 1.098"], "moment_muB": 0}, "outcome": "In r²SCAN+rVV10 the path's images show no hump of over 0.02 eV, so no saddle was climbed. At the sheet's middle they still lie 0.01 eV over the relaxed well, on the quicker settings, so a gas that has settled there may meet a barrier of about that size.", "energies": {"well_over_the_free_gas_eV": {"r²SCAN+rVV10": -0.12, "HSE06+D3(BJ)": -0.116, "rev-vdW-DF2": -0.135, "RPBE+D3(0)": -0.185}}, "agreement": {"well_over_the_free_gas": "The 4 functionals span 0.069 eV (57% of r²SCAN+rVV10's value), and agree on the sign."}, "well": {"height_A": 1.12, "from_the_axis_A": 0.58, "tilt_degrees": 62, "own_bonds_A": ["N–N 1.099"], "closest_contacts_A": ["N to H 2.73", "N to H 2.78", "N to H 3.05", "N to H 3.12"], "bader_charge_e": -0.01, "largest_move_of_a_sheet_atom_A": 0.42, "cell_moment_muB": 0, "gap_between_the_cells_levels_at_Γ_eV": {"r²SCAN+rVV10": 3.9, "HSE06+D3(BJ)": 5.1}}, "path": {"about": "In r²SCAN+rVV10 on the quicker settings, with the smearing's entropy. Here energies count from the first image, in which the gas is already near the sheet, at about -0.05 eV from the free gas. The images include the saddles that were climbed. The others are only roughly relaxed, on springs, and can lie a few per cent over those. Of two humps that mirror each other only one was climbed.", "images_height_A": [3.42, 2.88, 2.34, 1.8, 1.36, 0.94, 0.48, -0.06, -0.57, -1.07, -1.49, -1.92, -2.44, -2.98, -3.52], "images_eV": [0.0, -0.02, -0.04, -0.06, -0.06, -0.06, -0.06, -0.07, -0.07, -0.08, -0.07, -0.06, -0.04, -0.02, 0.0], "images_tilt_degrees": [16, 14, 13, 14, 9, 20, 30, 37, 37, 36, 33, 31, 30, 30, 27]}, "structures": {"about": "Cartesian positions in Å, from r²SCAN+rVV10, of the guest and then of 30 of the sheet's atoms about its way.", "cell": [[19.986, 0.0, 0.0], [-9.993, 17.309, 0.0], [0.0, 0.0, 14.0]], "empty": ["B -3.12 4.69 -0.12", "N -1.87 4.02 -0.13", "B 1.87 -3.99 0.07", "B -0.62 4.70 -0.08", "N 0.62 4.01 -0.06", "N 4.42 -2.55 0.09", "B 4.39 0.38 0.07", "N 5.62 -0.35 0.07", "B 3.15 2.53 0.04", "N 4.39 1.81 0.06", "B 1.87 4.68 -0.01", "N 3.13 3.95 0.02", "N -4.41 -0.39 -0.07", "B -3.12 -3.96 0.03", "N -1.86 -4.69 0.05", "B -4.38 -1.81 -0.02", "N -3.16 -2.55 0.01", "B -4.40 2.54 -0.15", "B -0.61 -3.99 0.06", "N 0.63 -4.70 0.06", "H -0.56 -2.80 0.08", "H -2.29 -2.05 0.00", "H -3.54 0.11 -0.08", "H -3.37 1.94 -0.19", "H -1.87 3.01 -0.14", "H 0.63 3.00 -0.07", "H 2.14 1.89 0.06", "H 3.33 -0.18 0.09", "H 3.55 -2.05 0.09", "H 1.82 -2.79 0.09"], "well": ["N 0.05 0.49 1.36", "N -0.90 0.29 0.84", "B -3.12 4.69 -0.22", "N -1.87 4.02 -0.33", "B 1.87 -3.99 0.26", "B -0.62 4.71 -0.31", "N 0.62 4.02 -0.36", "N 4.42 -2.55 0.07", "B 4.39 0.38 -0.17", "N 5.61 -0.35 -0.07", "B 3.15 2.53 -0.28", "N 4.39 1.81 -0.21", "B 1.88 4.69 -0.27", "N 3.13 3.96 -0.25", "N -4.41 -0.39 0.16", "B -3.12 -3.97 0.25", "N -1.86 -4.69 0.26", "B -4.38 -1.81 0.20", "N -3.17 -2.55 0.26", "B -4.40 2.54 -0.11", "B -0.61 -4.00 0.31", "N 0.63 -4.71 0.27", "H -0.56 -2.80 0.37", "H -2.29 -2.04 0.29", "H -3.54 0.11 0.17", "H -3.36 1.94 -0.14", "H -1.87 3.02 -0.38", "H 0.63 3.02 -0.42", "H 2.15 1.89 -0.36", "H 3.33 -0.18 -0.22", "H 3.55 -2.05 0.08", "H 1.82 -2.80 0.32"]}, "run_times": ["r²SCAN+rVV10 relaxations of the perfect sheet's unit in VASP, at eight lattice constants (2 atoms): 412 s on 8 vCPUs (AMD EPYC).", "starting structures, relaxed by the learned potential PET-MAD-S 1.6, 2 runs (122 atoms): 122 to 554 s each on 4 vCPUs (AMD EPYC).", "r²SCAN+rVV10 relaxation in VASP, with any trials of other spin states, 8 runs (122 to 124 atoms): 945 to 11,182 s each on 16 vCPUs (AMD EPYC, Intel Xeon).", "r²SCAN+rVV10 relaxation in VASP, with any trials of other spin states (2 atoms): 235 s on 8 vCPUs (AMD EPYC).", "a search for resting places and paths, by the learned potential PET-MAD-S 1.6 (124 atoms): 745 s on 8 vCPUs (AMD EPYC).", "r²SCAN+rVV10 relaxation of one image across its path, in VASP, 15 runs (124 atoms): 405 to 955 s each on 16 vCPUs (AMD EPYC, Intel Xeon).", "single points in VASP, with any trials of other spin states, by r²SCAN+rVV10, rev-vdW-DF2, RPBE+D3(0), 2 runs (122 to 124 atoms): 1,359 to 2,032 s each on 16 vCPUs (AMD EPYC).", "single points in VASP, with any trials of other spin states, by r²SCAN+rVV10, HSE06+D3(BJ), 2 runs (122 to 124 atoms): 1,179 to 1,648 s each on 32 vCPUs (AMD EPYC).", "the guest's vibrations by finite differences, in r²SCAN+rVV10, in VASP (2 atoms): 489 s on 8 vCPUs (AMD EPYC).", "single points in VASP, with any trials of other spin states, by r²SCAN+rVV10, rev-vdW-DF2, RPBE+D3(0) (2 atoms): 225 s on 8 vCPUs (AMD EPYC).", "single points in VASP, with any trials of other spin states, by r²SCAN+rVV10, HSE06+D3(BJ) (2 atoms): 182 s on 8 vCPUs (AMD EPYC).", "single points in VASP, with any trials of other spin states, by r²SCAN+rVV10 (2 atoms): 56 s on 8 vCPUs (AMD EPYC)."]}